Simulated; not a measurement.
{"formula": "K3Mn4F12", "space_group": "Im-3m", "property": "magnetocrystalline anisotropy and orbital moments", "method": {"name": "r²SCAN with spin–orbit coupling, by second variation with a local stand-in for r²SCAN's exchange–correlation kernel in the spins' response", "program": "dft", "known_error": "On 20 ferromagnetic metals in our tests, given their measured structures and orders, it had the measured easy direction for 15 and the anisotropy constant within a factor of two for 10, but another order can reverse its sign."}, "notes": ["The finest k-mesh has 216 points, with 155 empty bands and a smearing of 0.1 eV.", "By its cubic symmetry the crystal has no anisotropy of second order.", "The remaining notes are on the crystal's structure and ground state.", "r²SCAN+U can choose the wrong magnetic order, or give one to a crystal that really has none."], "caution": "The crystal's structure or ground state is in some doubt; see the notes after the results.", "structure": {"cell": {"a": 8.222}, "sites": [["K", "6b", 0, 0.5, 0.5], ["Mn", "8c", 0.25, 0.25, 0.25], ["F", "24h", 0, 0.2574, 0.2574]], "relaxed_in": "r²SCAN+U (U = 1.7 eV on Mn)", "starting_structure": "a calculated one from the Alexandria database"}, "values": {"anisotropy_constant_MJ_per_m3": null}, "ground_state": {"method": "r²SCAN+U", "program": "dft", "energy_above_hull_meV_per_atom": 0, "magnetic_order": "ferromagnetic"}, "notes_on_the_results": {"notes": ["None of the figures below is given as a value, since it is an oxide or a halide that comes out as a metal, which is often false and then spoils the anisotropy.", "Spin–orbit coupling is added to the collinear state by second variation. In r²SCAN the spin moments within atomic spheres are Mn 4.04, F 0.06 μB. This calculation leaves out the U, so its moments and gap differ from the ground state's. The net spin moment gives μ₀M = 0.80 T.", "Orbital moments within atomic spheres, in second variation, with the spins along a, and positive where parallel to the atom's spin: Mn −0.007 μB.", "The remaining notes are on the crystal's structure and ground state.", "The crystal comes out as a metal with its U, which suits insulators: a U favours moments, and an order of charges or orbitals that would open a gap can be missed."]}, "run_times": {"this_property": ["r²SCAN single point with force-theorem magnetic anisotropy (19 atoms, 6×6×6 k-mesh, spin-polarised): 48 s on 16 vCPUs (Intel Xeon)."]}}